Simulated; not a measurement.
{"formula": "C19H14IN", "space_group": "P-1", "property": "spin–orbit splittings at the band edges", "method": {"name": "r²SCAN with spin–orbit coupling", "program": "dft", "known_error": "In our tests on 11 semiconductors with no atom heavier than tellurium, r²SCAN's split-off energies were typically 5% under the measured ones (in Carrier and Wei, arXiv:cond-mat/0403409), while its gaps are usually too narrow, and its spin splittings have had only one test against measurement (Sakano et al., arXiv:1205.3005)."}, "notes": ["The bands, and so the gap, were made self-consistent with spin–orbit coupling, with no atom moved.", "The crystal has an inversion, which with time reversal keeps every level twofold, so no band's spins are split.", "Coordinates of k are in the reciprocal axes of the conventional cell.", "The remaining notes are on the crystal's structure and ground state.", "In a crystal of molecules, the gap in r²SCAN+rVV10 was typically 35 to 45% narrower than by G₀W₀ in our tests."], "values": {"r²SCAN_gap_without_the_coupling_eV": 2.42, "r²SCAN_gap_with_the_coupling_eV": 2.42, "valence_top_at": "zone-boundary point k = (0, 0.5, 0)", "conduction_bottom_at": "near k = (−0.27, 0.54, 0.06)", "valence_spin_splitting_meV": 0, "valence_spin_splitting_coefficient_α_eV_Å": 0, "conduction_spin_splitting_meV": 0, "conduction_spin_splitting_coefficient_α_eV_Å": 0}, "structure": {"cell": {"a": 9.258, "b": 9.5, "c": 10.217, "alpha": 111.69, "beta": 115.79, "gamma": 93.29}, "sites": [["C", "2i", 0.0131, 0.227, 0.2901], ["C", "2i", 0.0525, 0.204, 0.8207], ["C", "2i", 0.049, 0.5415, 0.7427], ["C", "2i", 0.0406, 0.3452, 0.2489], ["C", "2i", 0.0818, 0.7507, 0.1597], ["C", "2i", 0.1038, 0.7798, 0.6594], ["C", "2i", 0.1137, 0.3094, 0.7807], ["C", "2i", 0.0999, 0.6188, 0.1858], ["C", "2i", 0.1721, 0.5485, 0.6961], ["C", "2i", 0.1945, 0.6694, 0.6532], ["C", "2i", 0.2419, 0.3182, 0.7406], ["C", "2i", 0.2669, 0.4337, 0.6975], ["C", "2i", 0.3319, 0.0815, 0.6187], ["C", "2i", 0.3433, 0.2041, 0.7539], ["C", "2i", 0.3363, 0.1054, 0.1847], ["C", "2i", 0.4344, 0.9806, 0.6373], ["C", "2i", 0.4416, 0.879, 0.0745], ["C", "2i", 0.4565, 0.2216, 0.9077], ["C", "2i", 0.4502, 1.0004, 0.2091], ["H", "2i", 0.0845, 0.1407, 0.2842], ["H", "2i", 0.1015, 0.1067, 0.8332], ["H", "2i", 0.1248, 0.8714, 0.6256], ["H", "2i", 0.1317, 0.3498, 0.2099], ["H", "2i", 0.159, 0.8061, 0.1287], ["H", "2i", 0.1854, 0.5485, 0.1773], ["H", "2i", 0.2431, 0.0648, 0.4981], ["H", "2i", 0.2863, 0.6763, 0.6155], ["H", "2i", 0.2066, 0.0368, 0.1026], ["H", "2i", 0.3476, 0.1871, 0.2989], ["H", "2i", 0.3532, 0.8632, 0.9544], ["H", "2i", 0.4246, 0.8867, 0.5304], ["H", "2i", 0.3639, 0.1741, 0.129], ["H", "2i", 0.4661, 0.3169, 1.0134], ["N", "2i", 0.0189, 0.4187, 0.7779], ["I", "2i", 0.4569, 0.4496, 0.6391]], "relaxed_in": "r²SCAN+rVV10", "starting_structure": "a measured one from the Crystallography Open Database"}, "ground_state": {"method": "r²SCAN+rVV10", "program": "dft", "energy_above_hull_meV_per_atom": 210, "magnetic_order": "none"}, "notes_on_the_results": {"notes": ["Without the coupling, neither edge is a threefold level that lies clear of the other bands, so no split-off energy is given."]}, "run_times": {"this_property": ["r²SCAN single point, 2 runs (70 atoms): 10 s (18 k-points) and 20 s (4×4×4 k-mesh) on 16 vCPUs (AMD EPYC).", "r²SCAN single point with band energies, 2 runs (70 atoms, 18 k-points): 11 s (bands at 22 k-points) and 68 s (bands at 77 k-points) on 16 vCPUs.", "r²SCAN+SOC single point with band energies (70 atoms, 18 k-points, with a search for the band edges over many further k-points): 45 s on 16 vCPUs (Intel Xeon).", "Together these used 41 vCPU-minutes."]}}